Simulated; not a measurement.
{"formula": "Ta3NbS6", "space_group": "P6_322", "property": "band gap and magnetic moments under pressure", "method": {"name": "r²SCAN, from cells of slightly less and more volume with the shape and atoms relaxed, at 0 K", "program": "dft", "known_error": "In our tests of r²SCAN on nine mostly stiff crystals without moments, the gap's dE/d ln V was on average 1.0 eV from the measured one and its dE/dP 7 meV per GPa, though a soft crystal's error per GPa can be many times that, and those tests say nothing of a magnet's slopes."}, "notes": ["The slopes leave out spin–orbit coupling, which can change them.", "The remaining notes are on the crystal's structure and ground state.", "r²SCAN can choose the wrong magnetic order, or give one to a crystal that really has none."], "caution": "Some of these results are doubtful; see the notes after them.", "structure": {"cell": {"a": 5.774, "c": 12.749}, "sites": [["Ta", "2a", 0, 0, 0], ["Ta", "4f", "1/3", "2/3", 0.5015], ["Nb", "2c", "1/3", "2/3", 0.25], ["S", "12i", 0.0002, 0.3318, 0.8772]], "relaxed_in": "r²SCAN", "starting_structure": "a calculated one from the Open Quantum Materials Database"}, "values": {"gap_slope_with_pressure_meV_per_GPa": -1.1, "gap_slope_with_log_volume_eV": 0.12, "least_direct_gap_slope_with_log_volume_eV": -2.82, "log_moment_slope_with_log_volume": 0.69, "hydrostatic_bulk_modulus_GPa": 109}, "ground_state": {"method": "r²SCAN", "program": "dft", "energy_above_hull_meV_per_atom": 0, "band_gap_eV": 0.19, "band_gap_with_spin_orbit_eV": 0.18, "magnetic_order": "antiferromagnetic"}, "notes_on_the_results": {"notes": ["With 1% less and more volume (steps of 0.01 in ln V), and the shape and atoms relaxed, in the same magnetic order, the pressure changes by +1.11 and −1.06 GPa, which is a bulk modulus of 109 GPa. Each 1% of volume changes a by 0.31% and c by 0.39%.", "The r²SCAN gap changes by −2 meV when squeezed and by 0 meV when stretched, so dE/d ln V is 0.12 eV and dE/dP is −1.1 meV per GPa. The two sides differ, so that slope is rough.", "The least direct gap changes by +28 meV when squeezed and by −29 meV when stretched, so its dE/d ln V is −2.82 eV and its dE/dP is 25.9 meV per GPa.", "The integral of the spin density's size, which is 0.22 μB per atom, changes by −0.69% when squeezed and by +0.70% when stretched, so d ln m/d ln V is 0.69.", "A slope of under 1 eV in the volume is within the method's error, so even its sign is unsure.", "The remaining notes are on the crystal's structure and ground state.", "Calculated moments can open a gap as narrow as this crystal's in one that is really a metal, as r²SCAN's do in TaSe₂, though a real gap may also be wider."]}, "run_times": {"this_property": ["r²SCAN relaxation in a fixed cell, 5 runs (20 atoms, 147 k-points, spin-polarised): from 22 s (1 step) to 42 s (4 steps) on 16 vCPUs (AMD EPYC), summing to 2.6 min.", "r²SCAN single point with band energies, 3 runs (20 atoms, 147 k-points, spin-polarised): from 38 s (bands at 70 k-points) to 40 s (bands at 69 k-points) on 16 vCPUs (AMD EPYC), summing to 1.9 min.", "Together these used 74 vCPU-minutes."]}}